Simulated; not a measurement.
{"formula": "Sc3ZnAl3Si2", "space_group": "P-62m", "property": "Bader charges", "method": {"name": "r²SCAN, with Bader's analysis of the density", "program": "our DFT code", "known_error": "In our tests on over 100 crystals, our DFT code's and VASP's mean charges of an element differed by 0.01 e in the median, and by about 0.3 e at most, in perchlorates, where our DFT code's match a calculation with all the electrons."}, "notes": ["A Bader charge is not an oxidation state: in a salt it's usually smaller, and in an alloy it also counts how the atoms share the space.", "Our own script averages the atoms' charges, and gives any maximum of the density on a bond between two like atoms of a non-metal or metalloid to those atoms.", "Electrons between the atoms, as in an electride, count as an atom's unless the density has a maximum there."], "values": {"mean_charges_e": {"Sc": 1.46, "Zn": -2.1, "Al": 0.93, "Si": -2.54}, "mean_basin_volumes_Å3": {"Sc": 11.6, "Zn": 23.9, "Al": 12.3, "Si": 29.3}}, "structure": {"cell": {"a": 6.725, "c": 3.934}, "sites": [["Sc", "3f", 0.4036, 0, 0], ["Zn", "1a", 0, 0, 0], ["Al", "3g", 0.7504, 0, 0.5], ["Si", "2d", "1/3", "2/3", 0.5]], "relaxed_in": "r²SCAN", "starting_structure": "a calculated one from the Alexandria database"}, "ground_state": {"method": "r²SCAN", "program": "our DFT code", "energy_above_hull_meV_per_atom": 23, "magnetic_order": "none"}, "run_times": {"this_property": ["Our DFT code, r²SCAN single point with Bader charges (9 atoms, 832 k-points): 33 s on 4 vCPUs (AMD EPYC)."]}}